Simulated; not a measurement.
{"formula": "Bi2Ga4O9", "space_group": "Pbam", "property": "the elastic constants, and the bulk, shear and Young's moduli", "method": {"name": "small strains, starting from the crystal as relaxed in rev-vdW-DF2", "program": "VASP 6.6.1", "run_in": "rev-vdW-DF2", "as_run": ["VASP strained the relaxed crystal, in rev-vdW-DF2."], "in_general": "The cell is strained slightly along each independent direction, its atoms are relaxed, and the elastic constants are read from the stresses, in the ground state's own method and magnetic order. The moduli are Hill's means for a dense polycrystal at 0 K. They say how a perfect crystal gives at first, and nothing of when it yields or breaks. Our DFT code, VASP or ABINIT gives the forces and stresses, and our own scripts fit the constants to them. Outside our DFT code they also relax the atoms, and they correct VASP's stress for its cutoff."}, "notes": ["VASP strained the relaxed crystal, in rev-vdW-DF2."], "structure": {"cell": {"a": 7.961, "b": 8.396, "c": 5.962}, "sites": [["Bi", "4g", 0.1714, 0.3285, 0], ["Ga", "4e", 0, 0, 0.2576], ["Ga", "4h", 0.1484, 0.6645, 0.5], ["O", "2d", 0, 0.5, 0.5], ["O", "4g", 0.1503, 0.0667, 0], ["O", "4h", 0.1313, 0.0937, 0.5], ["O", "8i", 0.1285, 0.7918, 0.2412]], "relaxed_in": "rev-vdW-DF2", "starting_structure": "a measured one from the Crystallography Open Database"}, "values": {"bulk_modulus_in_GPa": 92, "shear_modulus_in_GPa": 51, "Young's_modulus_in_GPa": 130}, "notes_on_the_results": {"notes": ["Elastic constants in GPa (atoms relaxed under strains of about 1%, x along a and y in the plane of a and b): C₁₁ = 123, C₁₂ = 69.1, C₁₃ = 54.1, C₂₂ = 148, C₂₃ = 62.2, C₃₃ = 199, C₄₄ = 61.1, C₅₅ = 41.5, C₆₆ = 69.6.", "A polycrystal, by Hill's mean: bulk modulus 92.1 GPa, shear modulus 51.2 GPa, Young's modulus 130 GPa, Poisson's ratio 0.27."]}, "run_times": {"this_calculation": ["The learned potential PET-OMat, finite-difference Hessian to precondition DFT's relaxation, 7 runs (30 atoms): 12 to 18 s each on 4 vCPUs (AMD EPYC), summing to 2.0 min.", "VASP, rev-vdW-DF2 relaxation in a fixed cell for the elastic constants, 7 runs (30 atoms, 48 k-points): from 3.6 min (2 steps) to 15 min (3 steps) on 32 vCPUs, summing to 61 min.", "Together these used 32 vCPU-hours."]}}